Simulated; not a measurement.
{"formula": "PmCuMgSe3", "space_group": "P2_1/m", "property": "effective masses", "method": {"name": "r²SCAN without spin–orbit coupling or phonons, as the bare bands' conductivity masses, averaged over each edge's carriers at 300 K", "program": "Our DFT code and BoltzTraP2 26.3.1", "known_error": "We have no test with 4f electrons in the core, and in our tests against HSE06 with spin–orbit coupling, r²SCAN's mean masses were 8% off for the electrons of 12 semiconductors and 13% off for the holes of nine, which were mostly too light."}, "notes": ["A carrier's mass is the harmonic mean over directions.", "The distance to the next band is the least at one k-point, among the states within 0.1 eV of the edge.", "Real 4f levels, which are left out, can lie within the gap, and then take the place of a band edge.", "Values are capped at 50 mₑ. A heavier mass is only rough, and the interpolation's noise can make it far too light.", "Coordinates of k are in the reciprocal axes of the conventional cell.", "The remaining notes are on the crystal's structure and ground state.", "Pm is calculated as trivalent, with its 4f electrons held in the core, so their moment and levels are left out. Its PAW file is pslibrary's, regenerated with an added f projector that was set by agreement with VASP.", "r²SCAN puts Cu's and Ag's filled d levels too high, so such a compound's gap is typically 0.6 to 1.1 eV too narrow, and can close."], "caution": "Some of these results are doubtful; see the notes after them.", "values": {"electron_mass_mₑ": 0.45, "electron_masses_by_direction_mₑ": {"along a": 0.31, "along b": 0.39, "normal to the ab plane": 1.2}, "electron_density_of_states_mass_mₑ": 0.51, "effective_density_of_conduction_states_at_300_K_per_cm3": 9.1e+18, "conduction_bottom_at": "zone-boundary point k = (0, 0, 0.5)", "distance_to_the_next_conduction_band_eV": 0.4, "hole_mass_mₑ": 1.0, "hole_masses_by_direction_mₑ": {"along b": 0.38, "at 2° from a": 3.6, "at 2° from the normal to the ab plane": "over 50"}, "hole_density_of_states_mass_mₑ": 2.8, "effective_density_of_valence_states_at_300_K_per_cm3": 1.2e+20, "valence_top_at": "Γ", "distance_to_the_next_valence_band_eV": 0.18}, "structure": {"cell": {"a": 7.968, "b": 3.934, "c": 8.696, "beta": 102.66}, "sites": [["Pm", "2e", 0.1853, 0.25, 0.2441], ["Cu", "2e", 0.0753, 0.25, 0.5766], ["Mg", "2e", 0.6609, 0.25, 0.1571], ["Se", "2e", 0.098, 0.25, 0.8633], ["Se", "2e", 0.5756, 0.25, 0.8435], ["Se", "2e", 0.7558, 0.25, 0.4828]], "relaxed_in": "r²SCAN", "starting_structure": "a calculated one from the Alexandria database"}, "ground_state": {"method": "r²SCAN", "program": "our DFT code", "energy_above_hull_meV_per_atom": 13, "magnetic_order_without_4f_moments": "none"}, "repeats": [{"of": "a calculation of effective masses", "report": ["Carrier masses, on the structure that our DFT code relaxed, by BoltzTraP2 on VASP's bands in r²SCAN without spin–orbit coupling, whose gap is 0.89 eV. They are averaged over the carriers in all of a band edge's valleys at 300 K, with one relaxation time. Below, k is in the reciprocal axes of the conventional cell.", "Electrons, whose edge lies at the zone-boundary point k = (0, 0, 0.5): 0.31 mₑ along a, 0.39 along b and 1.18 normal to the ab plane, with a harmonic mean of 0.45. Their density-of-states mass, with all bands and valleys, is 0.51 mₑ. At the edge's own wavevector, the next band lies 0.46 eV higher. Among the states within 0.1 eV of the edge, that vertical distance falls to about 0.40 eV.", "Holes, whose edge lies at Γ: 0.38 mₑ along b, 3.61 at 2° from a and 87 at 2° from the normal to the ab plane, with a harmonic mean of 1.03. Their band comes within 0.02 eV of that edge at the zone-boundary point k = (0, 0, 0.5), where the gap counts as direct. Their density-of-states mass, with all bands and valleys, is 2.79 mₑ. At the edge's own wavevector, the next band lies 0.28 eV lower. Among the states within 0.1 eV of the edge, that vertical distance falls to about 0.18 eV.", "A mass over 50 mₑ is only rough, and the interpolation's noise can make it far too light.", "Each run chooses its own uniform k-mesh, which here has 210 points, so part of any difference from another run may be the mesh's.", "The f projector that our DFT code uses for Pm was set by agreement with VASP, so the two codes aren't wholly independent here."], "run_times": {"this_calculation": ["BoltzTraP2, band interpolation and Boltzmann transport (12 atoms, 5 bands, 664 irreducible k-points): 25 s on 4 vCPUs (Intel Xeon)."]}}], "notes_on_the_results": {"notes": ["The valence band comes within 0.02 eV of its top at the zone-boundary point k = (0, 0, 0.5) too.", "Holes, whose edge lies at Γ: 0.38 mₑ along b, 3.61 at 2° from a and 86 at 2° from the normal to the ab plane, with a harmonic mean of 1.03. Their band comes within 0.02 eV of that edge at the zone-boundary point k = (0, 0, 0.5), where the gap counts as direct. Their density-of-states mass, with all bands and valleys, is 2.82 mₑ. At the edge's own wavevector, the next band lies 0.28 eV lower. Among the states within 0.1 eV of the edge, that vertical distance falls to about 0.18 eV.", "HSE06 puts a band edge in another valley, so the masses may differ from these."]}, "run_times": {"this_property": ["Our DFT code, r²SCAN single point with band energies, 6 runs (12 atoms, 80 k-points): from 13 s (bands at 64 k-points) to 37 s (bands at 320 k-points) on 16 vCPUs (Intel Xeon), summing to 2.6 min.", "Our DFT code, r²SCAN single point with band energies (12 atoms, 80 k-points, bands at 1 k-point): 28 s on 4 vCPUs (Intel Xeon).", "BoltzTraP2, band interpolation and Boltzmann transport (12 atoms, 5 bands, 664 irreducible k-points): 34 s on 4 vCPUs (AMD EPYC).", "Together these used 45 vCPU-minutes."]}}